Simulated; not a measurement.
{"formula": "Y2WO6", "space_group": "P2_12_12_1", "property": "point defect", "of": {"defect": "interstitial Y"}, "method": {"name": "r²SCAN supercell at one k-point, searched from several starting structures in PBEsol, corrected for its size, and set against HSE06's band edges", "program": "VASP 6.6.1, with our DFT code for the band edges and the permittivity, and pydefect 0.10.1 for the correction"}, "notes": ["Charges from +3 to +1 were calculated, in a supercell of 72 atoms whose images lie 10.4 Å apart. There, at one mean-value k-point, away from Γ, VASP relaxed nine defect structures with PBEsol, and then, with r²SCAN, the best at each charge that the defect held. A relaxation stops, often at its first step in the second functional, once it is predicted to gain under 4 meV more in the first or 8 meV in the second, and that gain is counted. One that runs out of steps may have up to 50 meV left. The size correction (after Kumagai and Oba) uses a static permittivity of 16.9 to 19.6 by axis.", "The band edges are HSE06's, by our DFT code, 5.0 eV apart. Aligned by the mean electrostatic potential, HSE06's valence-band top lies 0.74 eV below r²SCAN's, and its conduction-band bottom 0.44 eV above r²SCAN's, whose gap is 3.81 eV with the supercell's settings. These values leave out spin–orbit coupling, which narrows the ground state's gap by 0.08 eV. Unless it is said below, a deep level stays put while those edges move, so its depth changes by that edge's shift.", "Each charge's spin was chosen at a k-point that splits degenerate levels, and in PBEsol unless another came close there, so a higher one may be the true one. Only its likeliest places were calculated, so a lower one may have been missed. Only the nearest neighbours are listed, so longer bonds may be left out.", "The remaining notes are on the crystal's structure and ground state.", "A real form can lie above another if it is made at high pressure or temperature. DFT can also misrank two forms, as r²SCAN puts rutile above anatase, and hcp Co above bcc.", "In a wide-gap oxide of Ti, V, Nb, Ta, Mo or W, the gap in r²SCAN is typically 0 to 15% below the measured edge of absorption, by our tests."], "caution": "Some of these results are doubtful; see the notes after them.", "values": {"stable_charges": null, "transition_levels": null, "formation_energy_with_fermi_level_at_valence_band_top_eV": null, "formation_energy_with_fermi_level_in_mid_gap_eV": null}, "structure": {"cell": {"a": 5.22, "b": 9.049, "c": 9.905}, "sites": [["Y", "4a", 0.0196, 0.103, 0.4656], ["Y", "4a", 0.0369, 0.2195, 0.8719], ["W", "4a", 0.0392, 0.495, 0.3471], ["O", "4a", 0.0827, 0.8439, 0.0307], ["O", "4a", 0.1749, 0.9528, 0.2965], ["O", "4a", 0.1831, 0.6374, 0.8194], ["O", "4a", 0.1932, 0.6392, 0.2365], ["O", "4a", 0.2307, 0.1129, 0.0679], ["O", "4a", 0.2525, 0.4102, 0.9936]], "relaxed_in": "r²SCAN", "starting_structure": "a measured one from the Crystallography Open Database"}, "ground_state": {"method": "r²SCAN", "program": "our DFT code", "energy_above_hull_meV_per_atom": 16, "magnetic_order": "none"}, "notes_on_the_results": {"notes": ["The defect's levels aren't settled, since at a charge of +1 a run didn't finish or didn't settle.", "The study goes on without counting those runs of the defect, so none of the numbers below is settled. That leaves no calculated state at a charge of +1, though one there may be stable. It may lie far lower, so any formation energy below may be far too high, and any charge beyond those that were calculated is a guess. As the Fermi level rises through the gap, the defect's charge goes from +3 to +2, then +1, then 0. (+3/+2) lies 3.78 eV above the valence-band top and 1.21 eV below the conduction-band bottom. (+2/+1) isn't settled: at a charge of +1, a state that holds its electron may be missing. (+1/0) isn't settled: at a charge of +1, a state that holds its electron may be missing. It isn't known whether the defect can turn negative.", "At a charge of +3, it has 7 O at 2.15 to 2.48 Å. At a charge of +2, with one unpaired electron and 74% of the atoms' spin on one W, it has 7 O at 2.16 to 2.45 Å.", "Formation energy, not settled: 0.14 eV with the Fermi level in mid-gap (−7.34 eV at the valence-band top and 6.02 eV or less at the conduction-band bottom), under the conditions of growth that favour the defect most, with a chemical potential, counted from the element at 0 K, of −4.71 eV for Y, in equilibrium with elemental W and solid Y₆WO₁₂ from the Materials Project. Under the conditions that favour it least, it costs 3.77 eV more. Where the energy is below zero, the defect would form until it had moved the Fermi level.", "At a charge of +2 the defect can capture a hole from the valence-band top, which frees 3.78 eV. Its luminescence isn't settled, since its levels aren't, so these numbers are only for information. The atoms then move, by 1.9 amu^½ Å in mass-weighted distance, and give 0.94 eV to phonons, so the emission peaks at 2.84 eV. Of that relaxation, 0.32 eV is the correction for the cell's size, mostly for the ions' polarisation beyond it. The motion and its forces are only those within the cell. By the forces that set off that motion, the phonons' mean energy is 77 meV, and so the Huang–Rhys factor is 12. That makes the band 0.63 eV wide at half its height in the cold, and 0.67 eV at 300 K. The two states' parabolas cross 2.1 eV up, which is the classical barrier to capture without light. Any error in HSE06's gap passes into these energies.", "The remaining notes are on the crystal's structure and ground state.", "The crystal lies 16 meV per atom above another structure of this formula, one from the Materials Project in space group P2/c."], "on_the_method": {"known_error": "This sort of defect wasn't checked systematically, but donors' levels deeper than 0.1 eV were 0.4 eV from measured ones on average, and anion vacancies' 0.6 eV; formation energies were 0.5 eV off for Schottky and Frenkel pairs, nearly all in halides, and a like calculation of neutral oxygen vacancies was 0.8 eV off."}}, "run_times": {"this_property": ["Our DFT code, r²SCAN single point (36 atoms, 24 k-points): 27 s on 4 vCPUs (AMD EPYC).", "Our DFT code, HSE06 single point with band energies (36 atoms, 12 k-points, bands at 3 k-points): 3.7 min on 16 vCPUs (AMD EPYC).", "Our DFT code, r²SCAN single point with band energies (36 atoms, 54 k-points, bands at 4 k-points): 15 s on 16 vCPUs (AMD EPYC).", "Our DFT code, r²SCAN DFPT Γ-point phonons, permittivity and Born charges with their ground state (36 atoms, 24 k-points, further k-points of its own for the field's response): 2.8 min on 16 vCPUs (AMD EPYC).", "pydefect, finite-size charge corrections, 13 runs: 1 to 3 s each on 4 vCPUs (AMD EPYC), summing to 28 s.", "Its runs, timed or not, include those on the perfect crystal, and any on an element, but not those behind its hull of competing phases."]}}